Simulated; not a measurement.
{"formula": "Cs4Cu3F10", "space_group": "C2", "property": "magnetic ground state among collinear orders", "method": {"name": "r²SCAN", "program": "dft", "known_error": "On insulators without a U in our tests, it told rightly whether a magnet has a net moment or is an antiferromagnet in 124 of 135, missed measured ordered moments by 0.4 μB on average, and gave an order to 9 of 22 that really have none. Its competing phases and elements may have used one too. Put on one zero, their energies agreed within 0.13 meV per atom in nine of ten, but about one magnetic run in fifty ended in another state."}, "notes": ["The moments are spins alone, and a site's is that within a sphere whose radius is about 0.4 of its atom's shortest bond.", "A label such as Cu1 counts that element's sites, in the structure's order."], "caution": "Some of these results are doubtful; see the notes after them.", "values": {"magnetic_order": "ferromagnetic", "kind_of_order_is_decided_in_this_method": false, "net_moment_μB_per_formula_unit": 3.0, "magnetisation_T": 0.11, "site_moments_μB": {"Cu1": 0.75, "Cu2": 0.75, "F5": 0.07, "F1": 0.06, "F2": 0.07, "F3": 0.09, "F4": 0.07}, "list_of_orders_from_another_structure_or_filling": [{"order": "spins opposed in none of the Cu–Cu pairs at 2.77 Å, none at 4.07 Å, all at 6.60 Å and all at 7.09 Å", "energy_meV_per_magnetic_atom": 0.0}, {"order": "parallel spins", "energy_meV_per_magnetic_atom": 0}, {"order": "spins opposed in none of the Cu–Cu pairs at 2.77 Å, half at 4.07 Å, half at 6.60 Å and none at 7.09 Å", "energy_meV_per_magnetic_atom": 0.7}, {"order": "spins opposed in none of the Cu–Cu pairs at 2.77 Å, half at 4.07 Å, half at 6.60 Å and all at 7.09 Å", "energy_meV_per_magnetic_atom": 0.7}, {"order": "spins opposed in none of the Cu–Cu pairs at 2.77 Å, all at 4.07 Å, all at 6.60 Å and none at 7.09 Å", "energy_meV_per_magnetic_atom": 0.9}]}, "structure": {"cell": {"a": 14.046, "b": 6.253, "c": 7.945, "beta": 116.68}, "sites": [["Cs", "4c", 0.0363, 0, 0.2893], ["Cs", "4c", 0.1874, 0.5049, 0.7834], ["Cu", "2a", 0, 0.4775, 0], ["Cu", "4c", 0.1956, 0.5057, 0.312], ["F", "4c", 0.0637, 0.4999, 0.3282], ["F", "4c", 0.1059, 0.2668, 0.047], ["F", "4c", 0.1129, 0.6893, 0.0776], ["F", "4c", 0.1815, 0.0107, 0.7247], ["F", "4c", 0.2491, 0.7821, 0.5043]], "relaxed_in": "r²SCAN", "starting_structure": "a measured one from the Crystallography Open Database"}, "ground_state": {"method": "r²SCAN", "program": "dft", "energy_above_hull_meV_per_atom": 3}, "notes_on_the_results": {"notes": ["By their coarse meshes of k-points, the list's energies can be several meV off.", "The runs in the list of orders had another structure, spin state or filling of the orbitals than the ground state, so their energies don't measure the coupling of its spins.", "The lowest orders that were compared lie within 1 meV per magnetic atom of each other, so in this method the crystal would order only below about 10 K, if at all, unless other pairs of spins couple more strongly.", "The crystal's relaxation began in space group P-1 with 17 atoms in the primitive cell, and didn't keep that symmetry.", "The magnetic order is undecided, since an order that lay near or below parallel spins in rougher runs has no final run on this structure. The values are for the lowest that has one. The pairs that F bridges at over 140° are Cu–F–Cu at 4.11 Å (175°).", "This is the lowest state found from 15 collinear starts. The list's distances and energies, per Cu, are from rougher runs with fewer k-points, on the structure to which parallel spins first relaxed. With the two compared states relaxed and with the full k-points, the best other state (spins opposed in all of the pairs at 2.77 Å, none at 4.07 Å, 2/3 at 6.60 Å and all at 7.09 Å) lies 1.7 meV per Cu higher. The list leaves out further states, from +0.9 up.", "Parallel spins gain 21 meV per Cu by a distortion that changes the crystal's symmetry, to which an opposed order led.", "Another order, which lay level with parallel spins in the rougher runs, has no final run on this state's structure. So their lead may be smaller.", "Without a U, the gap in r²SCAN of a compound with moments on an open d shell can be several times too narrow."]}}